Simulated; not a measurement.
{"formula": "Cs2I4O11", "space_group": "P2_1/c", "property": "effective masses", "method": {"name": "r²SCAN without spin–orbit coupling or phonons, as the bare bands' conductivity masses, averaged over each edge's carriers at 300 K", "program": "The DFT code and BoltzTraP2 26.3.1", "known_error": "In our tests against HSE06 with spin–orbit coupling, r²SCAN's mean masses were 8% off for the electrons of 12 semiconductors and 13% off for the holes of nine, which were mostly too light."}, "notes": ["A carrier's mass is the harmonic mean over directions.", "The distance to the next band is the least at one k-point, among the states within 0.1 eV of the edge.", "Spin–orbit coupling on its heavy atoms can change the masses markedly.", "Coordinates of k are in the reciprocal axes of the conventional cell.", "The remaining notes are on the crystal's structure and ground state.", "The gap in r²SCAN is typically 20 to 30% too narrow, by our tests."], "structure": {"cell": {"a": 12.818, "b": 7.474, "c": 16.241, "beta": 121.85}, "sites": [["Cs", "4e", 0.1247, 0.2459, 0.0606], ["Cs", "4e", 0.37, 0.2474, 0.4288], ["I", "4e", 0.009, 0.5166, 0.2343], ["I", "4e", 0.2324, 0.7207, 0.731], ["I", "4e", 0.27, 0.7232, 0.4953], ["I", "4e", 0.4929, 0.037, 0.738], ["O", "4e", 0.0613, 0.7455, 0.7202], ["O", "4e", 0.0776, 0.5317, 0.8936], ["O", "4e", 0.1074, 0.1147, 0.2501], ["O", "4e", 0.1583, 0.6781, 0.6033], ["O", "4e", 0.1635, 0.548, 0.4208], ["O", "4e", 0.2371, 0.5387, 0.2347], ["O", "4e", 0.3286, 0.7066, 0.9201], ["O", "4e", 0.3867, 0.1142, 0.2433], ["O", "4e", 0.3975, 0.0349, 0.6078], ["O", "4e", 0.3979, 0.5791, 0.5774], ["O", "4e", 0.4109, 0.7452, 0.7521]], "relaxed_in": "r²SCAN", "starting_structure": "a measured one from the Crystallography Open Database"}, "values": {"electron_mass_mₑ": 2.4, "electron_masses_by_direction_mₑ": {"along a": 1.4, "along b": 2.2, "normal to the ab plane": 15}, "electron_density_of_states_mass_mₑ": 5.9, "effective_density_of_conduction_states_at_300_K_per_cm3": 3.6e+20, "conduction_bottom_at": "near k = (0.43, 0.33, −0.2)", "distance_to_the_next_conduction_band_eV": 0.0, "hole_mass_mₑ": 2.5, "hole_masses_by_direction_mₑ": {"at 12° from c": 1.2, "at 12° from the normal to the bc plane": 3.9, "along b": 6.8}, "hole_density_of_states_mass_mₑ": 2.7, "effective_density_of_valence_states_at_300_K_per_cm3": 1.1e+20, "valence_top_at": "Γ", "distance_to_the_next_valence_band_eV": 0.02}, "ground_state": {"method": "r²SCAN", "program": "dft", "energy_above_hull_meV_per_atom": 0, "magnetic_order": "none"}, "run_times": {"this_property": ["r²SCAN single point with band energies, 7 runs (68 atoms, 12 k-points): from 29 s (bands at 1 k-point) to 9.3 min (bands at 320 k-points) on 16 vCPUs (Intel Xeon), summing to 36 min.", "BoltzTraP2, band interpolation and Boltzmann transport (68 atoms, 18 bands, 611 irreducible k-points): 13 s on 4 vCPUs (Intel Xeon).", "Together these used 9.7 vCPU-hours."]}}